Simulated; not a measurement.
{"formula": "Pd2Te3", "space_group": "Cmcm", "property": "electric field gradients and quadrupole couplings", "method": {"name": "r²SCAN+rVV10", "program": "dft", "known_error": "In our tests on 74 crystals, 83 quadrupole couplings of various elements lay typically 10% from the measured ones, and within 25% four times in five, though small ones can be far off."}, "notes": ["The gradients are for atoms at rest. Vzz is the tensor's principal value of largest size. A site's number counts its element's sites in the structure's order.", "Spin–orbit coupling is left out, which can move the gradients at and beside Te. In our tests it moved some heavy elements' by next to nothing, and Bi's in Bi₂Se₃ by over half.", "The remaining notes are on the crystal's structure and ground state.", "Without spin–orbit coupling, a narrow gap in r²SCAN+rVV10 of a compound of Sb, Te, Hg or Tl can be too wide as well as too narrow."], "caution": "The crystal's structure or ground state is in some doubt; see the notes after the results.", "values": {"sites": {"Pd": {"Vzz_1e21_V_per_m2": null}, "Te1": {"Vzz_1e21_V_per_m2": -24.5, "asymmetry": 0.1, "Vzz_axis": "along b"}, "Te2": {"Vzz_1e21_V_per_m2": 46.6, "asymmetry": 0.37, "Vzz_axis": "towards a neighbouring Te"}}}, "structure": {"cell": {"a": 6.662, "b": 14.111, "c": 5.953}, "sites": [["Pd", "8d", 0.25, 0.25, 0], ["Te", "4c", 0, 0.1466, 0.25], ["Te", "8g", 0.207, 0.4009, 0.25]], "relaxed_in": "r²SCAN+rVV10", "starting_structure": "a calculated one from the Open Quantum Materials Database"}, "ground_state": {"method": "r²SCAN+rVV10", "program": "dft", "energy_above_hull_meV_per_atom": 89, "magnetic_order": "none"}, "notes_on_the_results": {"notes": ["In 10²¹ V/m², Vzz comes out as −5.94 (asymmetry 0.23) at Pd. That isn't given as a value, since it's what is left of large parts that cancel, on which our codes have disagreed.", "By Löwdin's projections, Te1's p orbital along the axis of Vzz holds 1.52 electrons, and the two across it 1.33 each on average; Te2's p orbital along the axis of Vzz holds 1.09 electrons, and the two across it 1.50 each on average. These counts move charge from anions to cations, so they compare only between sites with like neighbours, and to about 0.03 electron. In our tests such counts followed large changes of a gradient, but not always those of about 10%.", "The remaining notes are on the crystal's structure and ground state.", "Another structure of this formula, one from OQMD in space group P-3m1, lies 77 meV per atom below the crystal."]}, "run_times": {"this_property": ["r²SCAN+rVV10 single point with electric field gradients (10 atoms, 160 k-points): 37 s on 4 vCPUs (Intel Xeon).", "r²SCAN+rVV10 single point (10 atoms, 160 k-points): 49 s on 4 vCPUs (Intel Xeon).", "Together these used 5.7 vCPU-minutes."]}}